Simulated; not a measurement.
{"formula": "C12H10BiBr3N2", "space_group": "P-1", "property": "relaxed structure and formation energy", "method": {"name": "r²SCAN+rVV10", "program": "our DFT code", "known_error": "On molecular and organic crystals with hydrogen in our tests, none with a Hubbard U, it put 14 formation energies 0.1 eV per atom below their measured enthalpies, and made volumes 5% too small, on average. Its competing phases and elements may have used any of our builds. Put on one zero, their energies agreed within 0.13 meV per atom in nine of ten, but about one magnetic run in fifty ended in another state."}, "notes": ["The values with spin–orbit coupling rest on a further run, with no atom moved. All the others leave it out. In our tests on six compounds, our DFT code and VASP differed by 0.01 eV per atom on average in the coupling's effect on the formation energy.", "The hull is built from a list of measured and predicted phases of these elements, in the same method. Most of those were relaxed by a learned potential and then loosely by DFT, which in a few left the potential's cell as it was.", "Without spin–orbit coupling, which lowers free atoms of Tl, Pb, Bi and Po, the cohesive energy is too high.", "The formation energy leaves out zero-point energy, which matters with so much hydrogen.", "An organic compound can lie far above the hull and still keep, since its bonds change only over high barriers.", "The groups are judged by their atoms' distances, and leave out bonds to metals.", "A label such as N1 counts that element's sites, in the structure's order.", "Our list of phases has no other structure of this formula, so none was compared."], "caution": "Some of these results are doubtful; see the notes after them.", "structure": {"cell": {"a": 9.042, "b": 9.17, "c": 10.034, "alpha": 77.6, "beta": 65.06, "gamma": 75.39}, "sites": [["N", "2i", 0.0991, 0.1455, 0.2057], ["N", "2i", 0.2596, 0.227, 0.7429], ["H", "2i", 0.0568, 0.6744, 0.8584], ["H", "2i", 0.0992, 0.5201, 0.1286], ["H", "2i", 0.1686, 0.3913, 0.606], ["H", "2i", 0.2646, 0.98, 0.2729], ["H", "2i", 0.3203, 0.5834, 0.6027], ["H", "2i", 0.3292, 0.5835, 0.1434], ["H", "2i", 0.3654, 0.0767, 0.8777], ["H", "2i", 0.4314, 0.1573, 0.2685], ["H", "2i", 0.472, 0.7476, 0.1162], ["H", "2i", 0.509, 0.338, 0.3131], ["C", "2i", 0.0531, 0.2938, 0.1674], ["C", "2i", 0.14, 0.4011, 0.1606], ["C", "2i", 0.2336, 0.1005, 0.2395], ["C", "2i", 0.2493, 0.3655, 0.6664], ["C", "2i", 0.2793, 0.3564, 0.1979], ["C", "2i", 0.3258, 0.2009, 0.2374], ["C", "2i", 0.3346, 0.4719, 0.6647], ["C", "2i", 0.3599, 0.1901, 0.8175], ["C", "2i", 0.3654, 0.4715, 0.1953], ["C", "2i", 0.4376, 0.4362, 0.744], ["C", "2i", 0.4503, 0.2893, 0.8205], ["C", "2i", 0.4775, 0.4488, 0.2564], ["Bi", "2i", 0.0812, 0.0422, 0.7582], ["Br", "2i", 0.0534, 0.7502, 0.4162], ["Br", "2i", 0.2061, 0.8257, 0.978], ["Br", "2i", 0.3334, 0.8928, 0.5422]], "relaxed_in": "r²SCAN+rVV10", "before_relaxation": {"source": "a measured one from the Crystallography Open Database", "space_group": "P-1", "cell": {"a": 9.043, "b": 9.192, "c": 10.112, "alpha": 77.65, "beta": 65.79, "gamma": 75.68}, "sites": [["N", "2i", 0.0971, 0.1445, 0.2104], ["N", "2i", 0.2603, 0.2267, 0.7407], ["H", "2i", 0.0431, 0.6788, 0.8545], ["H", "2i", 0.101, 0.5028, 0.1333], ["H", "2i", 0.1831, 0.3916, 0.61], ["H", "2i", 0.2651, 0.9946, 0.2674], ["H", "2i", 0.3226, 0.5683, 0.6095], ["H", "2i", 0.3413, 0.5684, 0.1461], ["H", "2i", 0.3712, 0.0921, 0.8663], ["H", "2i", 0.4169, 0.1676, 0.2634], ["H", "2i", 0.4807, 0.7385, 0.1258], ["H", "2i", 0.4982, 0.3503, 0.3074], ["C", "2i", 0.0517, 0.2906, 0.1702], ["C", "2i", 0.137, 0.3994, 0.1628], ["C", "2i", 0.2308, 0.0994, 0.2419], ["C", "2i", 0.2513, 0.3655, 0.6652], ["C", "2i", 0.2773, 0.3565, 0.1991], ["C", "2i", 0.3224, 0.2027, 0.2385], ["C", "2i", 0.3345, 0.4709, 0.6635], ["C", "2i", 0.3609, 0.191, 0.8145], ["C", "2i", 0.3641, 0.4707, 0.196], ["C", "2i", 0.4376, 0.4348, 0.7417], ["C", "2i", 0.4506, 0.2907, 0.8193], ["C", "2i", 0.4746, 0.4485, 0.2588], ["Bi", "2i", 0.0805, 0.0417, 0.7604], ["Br", "2i", 0.0498, 0.758, 0.4148], ["Br", "2i", 0.2063, 0.8257, 0.9813], ["Br", "2i", 0.3274, 0.8968, 0.5499]]}}, "values": {"formation_energy_eV_per_atom": -0.111, "energy_above_hull_meV_per_atom": 207, "cohesive_energy_eV_per_atom": 4.84, "band_gap_eV": 2.31, "gap_is_direct": false, "least_direct_gap_eV": 2.42, "density_g_per_cm3": 2.89, "volume_Å3_per_atom": 12.94, "magnetic_order": "none", "formation_energy_with_spin_orbit_eV_per_atom": -0.098, "band_gap_with_spin_orbit_eV": 2.26, "least_direct_gap_with_spin_orbit_eV": 2.36, "covalent_groups_of_non_metals_per_formula_unit": {"C12H10N2": 1}, "dimensions_of_bonding": 1, "is_polar": false, "nearest_neighbours_Å": {"H–C": 1.08, "N–C": 1.34, "C–C": 1.35, "N–Bi": 2.53, "Bi–Br": 2.7, "H–Br": 2.77}, "neighbours": {"N1 and N2": "2 C at 1.34 Å (118 to 119° apart) and 1 Bi at 2.53 to 2.56 Å", "H1, H2, H3, H4, H5, H6, H7, H8, H9 and H10": "1 C at 1.08 to 1.09 Å", "C1, C3, C4 and C8": "1 H at 1.08 to 1.09 Å, 1 N at 1.34 Å and 1 C at 1.38 Å (N–C–C 122 to 123°)", "C2, C6, C7, C9, C11 and C12": "1 H at 1.08 to 1.09 Å and 2 C at 1.35 to 1.45 Å (C–C–C 119 to 125°)", "C5 and C10": "3 C at 1.40 to 1.45 Å", "Bi": "2 N at 2.53 and 2.56 Å and 4 Br (1 at 2.70, 1 at 2.71 and 2 at 3.03 Å)", "Br1 and Br3": "1 Bi at 2.70 to 2.71 Å", "Br2": "3 H (1 at 2.77, 1 at 2.80 and 1 at 2.87 Å) (bonded to other atoms) and 2 Bi at 3.03 Å (Bi–Br–Bi 93°)"}, "lowest_mixture_of_other_formulas": [{"formula": "NH4Br", "space_group": "P-43m", "share_of_atoms": 0.429, "formation_energy_eV_per_atom": -0.6, "structure_is_from": "the Materials Project"}, {"formula": "C", "share_of_atoms": 0.411}, {"formula": "CH4", "space_group": "I-43m", "share_of_atoms": 0.089, "formation_energy_eV_per_atom": -0.258, "structure_is_from": "the Materials Project"}, {"formula": "BiBr3", "space_group": "C2/m", "share_of_atoms": 0.048, "formation_energy_eV_per_atom": -0.814, "structure_is_from": "the Materials Project"}, {"formula": "Bi", "share_of_atoms": 0.024}], "energy_above_that_mixture_meV_per_atom": 207}, "measured": ["Measured at 100 K: a = 9.043 Å, b = 9.192 Å, c = 10.112 Å, α = 77.65°, β = 65.79° and γ = 75.68° (Sorg et al., Dalton transactions, 2020; COD 7703807). The relaxed volume is 1.7% smaller. In the measured cell, the relaxed fractional coordinates put every atom but H within 0.09 Å of its measured place, and every H within 0.17 Å. A measured place of H is often rough, above all where it was found with X-rays, which hardly see H and put it too near the atom that it is bonded to."], "notes_on_the_results": {"notes": ["DFT reaches this structure both by itself and after a learned potential has taken the relaxation's first steps. No distortion of lower symmetry was looked for, except any that an order of spins or orbitals brings, so the crystal may be unstable against one.", "Through its 2 N and 4 Br, Bi shares an edge with 1 Bi. That count leaves out C.", "The strongest bonds, judged by their lengths, form chains, and the shortest contact between those is H–H at 2.69 Å. Between atoms other than H it is C–C at 3.44 Å.", "The formation energy is relative to N₂ molecules, H₂ molecules, graphite, rhombohedral Bi and solid Br₂.", "No moments survive from a start with parallel spins.", "The band gap is indirect, from the zone-boundary point k = (0.5, 0, 0.5) to the zone-boundary point k = (0, 0, 0.5). The least direct gap lies at a point near k = (0.22, −0.01, 0.39). Here k is in the reciprocal axes of the conventional cell.", "Spin–orbit coupling narrows the gap in r²SCAN+rVV10 little, if at all. In our tests on such compounds of Pb, Bi or Po, that gap was typically 20 to 30% narrower than HSE06's, which may itself be too wide."]}, "run_times": {"relaxation_and_ground_state": ["The learned potential PET-MAD, first guess at the structure, which DFT may not use (56 atoms): 51 s on 4 vCPUs (AMD EPYC).", "Our DFT code, r²SCAN+rVV10 single point, 3 runs (56 atoms): from 10 s (12 k-points) to 23 s (18 k-points, spin-polarised) on 16 vCPUs (AMD EPYC), summing to 52 s.", "Our DFT code, r²SCAN+rVV10 relaxation, 5 runs (56 atoms): from 15 s (18 k-points, 2 steps) to 39 s (12 k-points, 12 steps) on 16 vCPUs (AMD EPYC), summing to 2.1 min.", "Our DFT code, r²SCAN+rVV10 single point with band energies, 4 runs (56 atoms, 18 k-points): from 12 s (bands at 15 k-points) to 38 s (bands at 70 k-points) on 16 vCPUs (AMD EPYC), summing to 86 s.", "Our DFT code, r²SCAN+rVV10+SOC single point with band energies (56 atoms, 12 k-points, bands at 14 k-points): 61 s on 16 vCPUs (AMD EPYC).", "Together these used 90 vCPU-minutes."]}}